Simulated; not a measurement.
{"formula": "C10H6Cl4O2P2", "space_group": "P2_1", "property": "band gap under pressure", "method": {"name": "r²SCAN+rVV10, from cells of slightly less and more volume with the shape and atoms relaxed, at 0 K", "program": "dft", "known_error": "In our tests of r²SCAN on nine mostly stiff crystals without moments, the gap's dE/d ln V was on average 1.0 eV from the measured one and its dE/dP 7 meV per GPa, though a soft crystal's error per GPa can be many times that."}, "notes": ["Its molecules, chains or layers are only weakly bound to one another, so the modulus, and any slope per GPa, is rough.", "The remaining notes are on the crystal's structure and ground state.", "In a crystal of molecules, the gap in r²SCAN+rVV10 was typically 35 to 45% narrower than by G₀W₀ in our tests."], "caution": "Some of these results are doubtful; see the notes after them.", "values": {"gap_slope_with_pressure_meV_per_GPa": -66.5, "gap_slope_with_log_volume_eV": 0.75, "least_direct_gap_slope_with_log_volume_eV": 0.78, "hydrostatic_bulk_modulus_GPa": 11.3}, "structure": {"cell": {"a": 8.186, "b": 10.523, "c": 8.583, "beta": 117.07}, "sites": [["C", "2a", 0.0309, 0, 0.4867], ["C", "2a", 0.0595, 0.9866, 0.6596], ["C", "2a", 0.1164, 0.0947, 0.4382], ["C", "2a", 0.16, 0.0775, 0.7793], ["C", "2a", 0.2456, 0.1778, 0.567], ["C", "2a", 0.2509, 0.1749, 0.7363], ["C", "2a", 0.348, 0.2686, 0.8624], ["C", "2a", 0.3707, 0.2634, 0.5473], ["C", "2a", 0.4457, 0.361, 0.8289], ["C", "2a", 0.4633, 0.3538, 0.6745], ["H", "2a", -0.0077, 0.9112, 0.6949], ["H", "2a", 0.0678, 0.4383, 0.6132], ["H", "2a", 0.1712, 0.0779, 0.9101], ["H", "2a", 0.3437, 0.2638, 0.9867], ["H", "2a", 0.4427, 0.9189, 0.3411], ["H", "2a", 0.519, 0.434, 0.924], ["P", "2a", 0.0146, 0.1304, 0.2092], ["P", "2a", 0.4648, 0.2386, 0.3974], ["O", "2a", 0.0737, 0.2467, 0.1551], ["O", "2a", 0.4063, 0.1287, 0.2795], ["Cl", "2a", 0.0183, 0.9681, 0.0862], ["Cl", "2a", 0.2577, 0.6443, 0.86], ["Cl", "2a", 0.2611, 0.7253, 0.4404], ["Cl", "2a", 0.4514, 0.4088, 0.281]], "relaxed_in": "r²SCAN+rVV10", "starting_structure": "a measured one from the Crystallography Open Database"}, "ground_state": {"method": "r²SCAN+rVV10", "program": "dft", "energy_above_hull_meV_per_atom": 146, "band_gap_eV": 2.94, "magnetic_order": "none"}, "notes_on_the_results": {"notes": ["With 2% less and more volume (steps of 0.02 in ln V), and the shape and atoms relaxed, the pressure changes by +0.25 and −0.20 GPa, which is a bulk modulus of 11.3 GPa. Each 1% of volume changes a by 0.35%, b by 0.25% and c by 0.38%, and the angles too.", "The r²SCAN+rVV10 gap changes by −15 meV when squeezed and by +15 meV when stretched, so dE/d ln V is 0.75 eV and dE/dP is −66.5 meV per GPa.", "The least direct gap changes by −16 meV when squeezed and by +15 meV when stretched, so its dE/d ln V is 0.78 eV and its dE/dP is −69.0 meV per GPa.", "A slope of under 1 eV in the volume is within the method's error, so even its sign is unsure.", "The remaining notes are on the crystal's structure and ground state.", "Its volume ends 5% smaller than in the measured structure from which it began. The calculation leaves out thermal and zero-point expansion."]}, "run_times": {"this_property": ["r²SCAN+rVV10 relaxation in a fixed cell, 9 runs (48 atoms, 60 k-points): from 22 s (1 step) to 3.9 min (8 steps) on 16 vCPUs, summing to 16 min.", "r²SCAN+rVV10 single point with band energies, 3 runs (48 atoms, bands at 27 k-points): from 19 s to 38 s (both of those: 16 k-points) on 16 vCPUs (Intel Xeon), summing to 82 s.", "Together these used 4.7 vCPU-hours."]}}